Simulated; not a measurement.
{"material": "amorphous Si₅₈N₂₆H₁₆ at 2.060 g/cm³", "family": "covalent amorphous films", "design": {"base": "Si", "second": "N", "second_percent": 26, "third": "H", "third_percent": 16, "fourth": null, "fourth_percent": 0, "packing": 82}, "nominal_atomic_percent": {"H": 16.0, "N": 26.0, "Si": 58.0}, "method": "One cell of this glass, which learned potentials quenched from the melt and DFT then relaxed. One cell's values scatter about the glass's. Springs hindered gas molecules from forming while it was hot, and where there is Si they also hinder any O from bonding to C or H. The density is an input. So fast a quench leaves far more dangling bonds than a real film has, and the composition may really crystallise or unmix. VASP then calculated the cells in r²SCAN+rVV10 at one k-point, without spin. A cell counts as relaxed if no force is over 0.15 eV/Å. A learned potential proposes how the ions follow a strain or a field, and directions in which it slides are pinned. That can leave one cell's modulus a fifth too high. The moduli are Voigt's averages, an upper bound. Neighbours are counted within 0.4 Å of the sum of their covalent radii but not across four-membered rings, and their means are over the atoms other than hydrogen. The mean bond length averages each kind of bond's median, and leaves out bonds to hydrogen. The formation energy is from the elements' crystals and molecules, whose runs had their own cutoff and k-meshes, with no correction. The electrons' responses are plain r²SCAN's. The spectrum is of independent electrons on a finer mesh, with the empty bands raised by HSE06's shift. The index is at 633 nm, from ε∞ in a finite field, with that spectrum's dispersion. A defect's absorption can pull a cell's index below √ε∞.", "check_against_measurements": {"summary": "Against measurements on deposited films, at their measured densities, this method's mean error, and its root-mean-square error in a change, were: Young's modulus 15% high and 31% (9 cases, and 4 with no value); index 31% high and 76% (10 cases, and 7 with no value); dielectric constant κ 4% low and 23% (13 cases, and 1 with no value). Over amorphous materials of all sorts, they were 1% high and 2% for 50 bond lengths, and 1% high and 13% for 53 coordination numbers. The index did no better than predicting no change. No formation energy or thermal conductivity was compared.", "properties": {"Young's modulus": {"bar": "missed, with an error in a change of 31%, against a bar of 22% and 143% for predicting no change", "least_change_taken_as_resolved": "37%"}, "dielectric constant κ": {"bar": "missed, with an error in a change of 23%, against a bar of 15% and 40% for predicting no change", "least_change_taken_as_resolved": "27%"}, "mean bond length": {"bar": "missed, with an error in a change of 2.7% among films, against a bar of 2% and 22% for predicting no change", "least_change_taken_as_resolved": "4%"}, "mean coordination number": {"bar": "missed, with an error in a change of 13% (15% among films), against a bar of 10% and 69% for predicting no change", "least_change_taken_as_resolved": "17%"}}, "failed": {"refractive index": "an error in a change of 76%, against a bar of 3.5% and 18% for predicting no change"}}, "atoms_in_the_cell": {"H": 18, "N": 28, "Si": 64}, "density_g_per_cm3": 2.06, "youngs_modulus_gpa": 82.764, "mean_coordination": 3.609, "mean_bond_length_angstrom": 2.042, "formation_energy_ev_per_atom": -0.292, "pressure_gpa": -0.903, "bulk_modulus_gpa": 47.251, "shear_modulus_gpa": 34.255, "hse06_gap_between_levels_at_gamma_ev": 0.761, "failures": ["It gave no response to a field. Its ε∞ was very uneven or far too large, as a level in the gap can make it, and is left out."], "structure_from_the_learned_potential": {"cubic_cell_side_angstrom": 12.118, "positions_angstrom": {"H": [[11.655, 4.222, 4.272], [0.836, 8.163, 9.742], [10.928, 0.617, 11.207], [0.728, 6.835, 11.687], [2.276, 6.069, 1.245], [1.296, 11.097, 9.618], [2.382, 4.74, 9.008], [2.209, 6.766, 3.534], [10.725, 11.048, 9.329], [4.993, 11.449, 11.025], [11.406, 4.282, 8.938], [1.561, 1.489, 8.206], [1.804, 10.105, 3.264], [4.69, 5.151, 8.273], [0.749, 7.123, 7.164], [11.997, 6.689, 4.076], [0.822, 10.725, 11.822], [0.347, 12.095, 2.935]], "N": [[5.972, 7.123, 10.431], [1.516, 11.02, 8.633], [0.617, 4.629, 6.64], [2.058, 5.664, 8.75], [3.978, 10.44, 4.482], [5.169, 8.293, 5.743], [1.735, 8.343, 9.302], [2.459, 0.519, 3.528], [4.914, 11.569, 6.829], [7.189, 10.062, 7.017], [2.196, 12.023, 6.182], [3.288, 6.779, 11.074], [2.126, 8.681, 0.812], [10.518, 3.026, 6.79], [7.303, 10.314, 11.41], [2.902, 6.48, 6.058], [10.128, 0.951, 4.891], [2.161, 4.296, 4.459], [11.608, 0.266, 7.188], [2.892, 9.371, 6.864], [4.728, 9.063, 11.932], [0.573, 2.08, 5.355], [5.539, 9.648, 9.227], [3.669, 10.973, 1.674], [6.883, 7.49, 7.837], [4.135, 7.432, 8.343], [7.908, 8.055, 5.154], [4.467, 8.413, 2.552]], "Si": [[7.733, 12.044, 11.38], [11.205, 9.625, 4.627], [2.843, 7.032, 9.422], [7.361, 9.032, 3.741], [9.926, 10.904, 1.59], [9.235, 1.995, 3.789], [6.96, 1.191, 3.409], [7.757, 1.141, 7.12], [0.661, 9.66, 0.741], [2.046, 1.212, 5.062], [10.753, 7.475, 3.822], [8.566, 11.119, 6.822], [8.261, 6.653, 8.549], [4.821, 7.325, 11.685], [11.209, 1.555, 6.093], [10.202, 6.769, 7.263], [9.864, 6.957, 1.759], [8.122, 11.152, 3.078], [3.366, 3.056, 4.605], [11.983, 10.721, 2.697], [4.963, 5.264, 3.321], [5.035, 9.086, 4.121], [6.816, 8.453, 6.416], [11.226, 4.489, 7.48], [9.081, 6.723, 5.201], [2.056, 7.054, 0.173], [5.383, 6.999, 1.869], [6.88, 0.582, 9.244], [7.827, 4.334, 8.441], [9.592, 11.372, 4.797], [4.274, 0.423, 1.033], [7.685, 6.922, 10.799], [8.231, 8.919, 11.924], [5.238, 2.986, 5.911], [5.624, 10.123, 10.903], [7.929, 4.866, 11.967], [6.171, 3.292, 11.975], [9.827, 0.628, 0.094], [10.485, 8.854, 0.438], [9.995, 2.421, 1.644], [1.195, 0.202, 7.589], [8.632, 4.345, 4.384], [0.665, 3.814, 5.128], [8.779, 3.209, 6.607], [2.952, 11.034, 3.244], [1.608, 5.937, 7.115], [6.441, 3.711, 4.053], [6.519, 1.187, 0.956], [3.56, 1.64, 2.776], [10.639, 11.01, 7.837], [7.643, 7.799, 1.808], [3.743, 9.325, 1.206], [5.916, 2.605, 9.8], [5.813, 0.719, 5.88], [1.563, 9.425, 7.979], [3.502, 10.831, 6.131], [11.561, 9.004, 6.943], [3.778, 7.862, 6.692], [5.555, 3.998, 7.976], [9.25, 4.638, 1.737], [5.988, 10.857, 8.043], [2.953, 5.843, 4.416], [8.308, 3.069, 10.47], [5.64, 7.923, 8.948]]}}, "structure_relaxed_by_dft": {"cubic_cell_side_angstrom": 12.118, "positions_angstrom": {"H": [[11.614, 4.225, 4.254], [0.838, 8.171, 9.736], [10.79, 0.608, 11.222], [0.702, 6.799, 11.697], [2.291, 6.027, 1.249], [1.409, 11.108, 9.609], [2.334, 4.706, 9.019], [2.175, 6.862, 3.517], [10.761, 11.089, 9.371], [4.982, 11.453, 10.969], [11.499, 4.251, 8.978], [1.563, 1.511, 8.189], [1.831, 10.102, 3.288], [4.656, 5.161, 8.21], [0.745, 7.087, 7.154], [12.077, 6.759, 4.103], [0.877, 10.756, 11.846], [0.439, 12.085, 3.019]], "N": [[5.953, 7.107, 10.413], [1.539, 11.022, 8.607], [0.635, 4.603, 6.617], [2.065, 5.639, 8.731], [4.019, 10.442, 4.457], [5.184, 8.298, 5.737], [1.734, 8.326, 9.276], [2.605, 0.528, 3.536], [4.946, 11.565, 6.788], [7.216, 10.046, 7.014], [2.206, 12.037, 6.156], [3.27, 6.768, 11.071], [2.121, 8.65, 0.808], [10.539, 3.008, 6.851], [7.269, 10.305, 11.437], [2.899, 6.494, 6.025], [10.09, 0.987, 4.88], [2.137, 4.338, 4.403], [11.617, 0.232, 7.149], [2.898, 9.375, 6.833], [4.699, 9.055, 11.893], [0.561, 2.075, 5.328], [5.543, 9.625, 9.199], [3.605, 10.999, 1.601], [6.869, 7.463, 7.816], [4.118, 7.42, 8.325], [7.941, 7.988, 5.159], [4.519, 8.481, 2.514]], "Si": [[7.611, 12.064, 11.501], [11.25, 9.661, 4.683], [2.833, 7.012, 9.415], [7.403, 8.951, 3.74], [9.998, 10.905, 1.655], [9.228, 2.077, 3.762], [7.057, 0.976, 3.402], [7.741, 1.111, 7.203], [0.684, 9.67, 0.742], [2.059, 1.23, 5.04], [10.797, 7.49, 3.857], [8.584, 11.12, 6.861], [8.238, 6.603, 8.516], [4.804, 7.315, 11.66], [11.198, 1.549, 6.084], [10.244, 6.772, 7.32], [9.894, 6.944, 1.798], [8.177, 11.046, 3.115], [3.312, 3.074, 4.539], [12.052, 10.722, 2.738], [4.981, 5.439, 3.369], [5.076, 9.097, 4.116], [6.84, 8.434, 6.407], [11.28, 4.458, 7.525], [9.162, 6.69, 5.243], [2.041, 7.02, 0.178], [5.425, 7.072, 1.831], [6.807, 0.585, 9.308], [7.75, 4.297, 8.503], [9.608, 11.381, 4.841], [3.947, 0.466, 0.702], [7.681, 6.937, 10.75], [8.225, 8.914, 11.898], [5.14, 2.958, 5.909], [5.605, 10.111, 10.875], [7.903, 4.874, 11.847], [6.215, 3.251, 12.005], [9.735, 0.639, 0.159], [10.477, 8.89, 0.461], [10.193, 2.458, 1.666], [1.208, 0.212, 7.573], [8.641, 4.281, 4.69], [0.645, 3.816, 5.09], [8.78, 3.153, 6.771], [2.995, 11.024, 3.207], [1.624, 5.915, 7.093], [6.404, 4.116, 4.384], [6.245, 1.154, 1.079], [3.489, 1.707, 2.619], [10.651, 11.013, 7.883], [7.682, 7.787, 1.779], [3.723, 9.348, 1.17], [5.766, 2.586, 9.843], [5.852, 0.726, 5.852], [1.564, 9.42, 7.959], [3.51, 10.84, 6.104], [11.55, 9.003, 6.997], [3.782, 7.866, 6.674], [5.481, 3.96, 7.988], [9.434, 4.639, 1.395], [5.999, 10.848, 8.032], [2.902, 5.898, 4.378], [8.268, 2.967, 10.47], [5.626, 7.903, 8.926]]}}, "run_times": ["melt and quenches on learned NEPs in LAMMPS, and an anneal on PET-MAD-S 1.6, 6 runs (110 to 114 atoms): 5,683 to 6,006 s each on 4 vCPUs (AMD EPYC).", "r²SCAN+rVV10 relaxation in VASP, 6 runs (110 to 114 atoms): 829 to 2,116 s each on 16 vCPUs (AMD EPYC, Intel Xeon).", "r²SCAN response to a field in VASP, 4 runs (110 to 114 atoms): 1,543 to 2,885 s each on 16 vCPUs (AMD EPYC, Intel Xeon).", "r²SCAN+rVV10 force constants in VASP, 4 runs (110 to 114 atoms): 817 to 1,521 s each on 16 vCPUs (AMD EPYC, Intel Xeon).", "r²SCAN+rVV10 elastic constants in VASP, 6 runs (110 to 114 atoms): 978 to 2,157 s each on 16 vCPUs (AMD EPYC, Intel Xeon).", "HSE06 levels in VASP, 4 runs (110 to 114 atoms): 136 to 164 s each on 16 vCPUs (AMD EPYC, Intel Xeon).", "r²SCAN optical spectrum in VASP, 4 runs (110 to 114 atoms): 460 to 869 s each on 16 vCPUs (AMD EPYC, Intel Xeon).", "r²SCAN response to a field in VASP (again, by damped steps, as the Born charges had missed their sum rule), 3 runs (110 to 114 atoms): 2,814 to 6,031 s each on 16 vCPUs (AMD EPYC, Intel Xeon)."]}